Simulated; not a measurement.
{"formula": "Sc4IrZnGa2", "space_group": "R-3m", "property": "Mössbauer parameters", "of": {"nucleus": "193Ir"}, "method": {"name": "r²SCAN", "program": "dft", "known_error": "These runs use's own PAW data, which differ from the ground state's."}, "notes": ["Spin–orbit coupling is left out, which can move the gradients at and beside Ir. In our tests it moved some heavy elements' by next to nothing, and Bi's in Bi₂Se₃ by over half."], "structure": {"cell": {"a": 4.676, "c": 22.815}, "sites": [["Sc", "6c", 0, 0, 0.1213], ["Sc", "6c", 0, 0, 0.3722], ["Ir", "3a", 0, 0, 0], ["Zn", "3b", 0, 0, 0.5], ["Ga", "6c", 0, 0, 0.2462]], "relaxed_in": "r²SCAN", "starting_structure": "a calculated one from the Alexandria database"}, "values": {"sites": {"Ir": {"isomer_shift_mm_per_s": 1.74, "quadrupole_splitting_mm_per_s": 1.23, "Vzz_1e21_V_per_m2": 7.95, "asymmetry": 0, "Vzz_axis": "along c (towards a neighbouring Sc)"}}}, "ground_state": {"method": "r²SCAN", "program": "dft", "energy_above_hull_meV_per_atom": 22, "magnetic_order": "none"}, "notes_on_the_results": {"notes": ["The parameters are for atoms at rest. Velocities are for the γ ray of 73 keV. The splitting has the sign of eQVzz, for the ground level's tabulated quadrupole moment Q of +751 mb (Stone, IAEA, INDC(NDS)-0833, 2021).", "By Löwdin's projections in the DFT code, Ir's d orbitals hold 8.07 electrons, and dxy + dx²−y² − (dxz + dyz)/2 − dz² is +0.02, with z along the axis of Vzz. These counts move charge from anions to cations, so they compare only between sites with like neighbours, and to about 0.03 electron. A positive imbalance makes Vzz more positive, but uneven p orbitals, which aren't counted, often outweigh it.", "The isomer shift is against Ir metal, from the density at the nucleus by a straight line that is fitted to the measured shifts of 7 sites. So few sites make the known error itself unsure, and five of them are complex ions, which we calculated in salts of our own choice."]}, "run_times": {"this_property": ["r²SCAN single point with electric field gradients (8 atoms, 2,916 k-points): 1.7 min on 4 vCPUs (Intel Xeon).", "r²SCAN single point with electric field gradients on a coarser k-mesh as a check (8 atoms, 1,372 k-points): 52 s on 4 vCPUs (Intel Xeon).", "r²SCAN single point (8 atoms, 784 k-points): 20 s on 4 vCPUs (AMD EPYC).", "Together these used 12 vCPU-minutes."]}}